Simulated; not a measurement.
{"series": "recombinative desorption, as the cover of the other sites changes (reaction: Cl* + H* → HCl(g); crystal: Si; face: (001)-2×1; strain: strained by +3.0% in its plane; at neighbouring atoms of two dimers in one row (Si–Cl and Si–H))", "what_changes": "the cover of the other sites", "about": "These values are gathered from the members' own records, and the series may have further members that aren't given here. A pair of members is compared in the methods that have both. The methods disagree on it if two put it in opposite orders, each by more than any stated margin, and it's otherwise too close to tell if one is within that margin. Signs are counted likewise. A percentage is null where the mean size is within the margin. Agreement between methods doesn't show that they're right.", "quantities": [{"quantity": "the barrier from the lowest earlier minimum on the surface to the saddle, in eV", "methods_and_checks": ["Plane-wave PAW DFT on slabs in the DFT code, with no zero-point terms. A learned potential proposed the structures, r²SCAN+rVV10 converged them, and any other method is a single point on those. This sort of step missed our check against measurements. Against 6 measured barriers to the desorption of H₂ from Si, Ge and diamond, and of HCl and HBr from Ge, with zero-point terms added and the lowest of our mechanisms for each, r²SCAN+rVV10 was off by 0.33 eV on average (15% of their mean size), and too high in 4. On the same structures the error was 0.34 eV (15%) in HSE06-D3(BJ), 0.43 eV (19%) in rev-vdW-DF2, 0.49 eV (21%) in RPBE. Of 8 differences over 0.3 eV between those cases, r²SCAN+rVV10 had the right sign in 8, and was off by 0.63 eV (39%) on average. Most of the references rest on desorption peaks with an assumed prefactor, and are uncertain by about 15%. The largest misses, on diamond, are each for one mechanism. RPBE has no dispersion term, so can put a state that dispersion binds, as it does a large adsorbed molecule, far too high. The methods' agreement is therefore also counted without it."], "members": [{"member": "H", "r²SCAN+rVV10": 2.97, "HSE06-D3(BJ)": 2.95, "rev-vdW-DF2": 2.73, "RPBE": 2.7}, {"member": "none", "note": "Its own record lists a doubt. In one of its states a bare dimer is flat, and the methods disagree on what that costs. Its saddle is very loose, or another motion's.", "r²SCAN+rVV10": 2.6, "HSE06-D3(BJ)": 2.42, "rev-vdW-DF2": 2.19, "RPBE": 2.19}], "agreement": {"margin": 0.03, "all methods but RPBE": {"on_each_member's_sign": {"agree": 2, "disagree": 0}, "on_each_pair's_order": {"agree": 1, "disagree": 0}}, "all methods": {"on_each_member's_sign": {"agree": 2, "disagree": 0}, "on_each_pair's_order": {"agree": 1, "disagree": 0}}, "HSE06-D3(BJ) against r²SCAN+rVV10": {"on_each_member's_sign": {"agree": 2, "disagree": 0}, "on_each_pair's_order": {"agree": 1, "disagree": 0}, "mean_difference": -0.1, "mean_absolute_difference_as_percent_of_the_mean_size": 3.6, "mean_absolute_difference_in_changes_between_members_as_percent_of_their_mean_size": 43.2}, "rev-vdW-DF2 against r²SCAN+rVV10": {"on_each_member's_sign": {"agree": 2, "disagree": 0}, "on_each_pair's_order": {"agree": 1, "disagree": 0}, "mean_difference": -0.325, "mean_absolute_difference_as_percent_of_the_mean_size": 11.7, "mean_absolute_difference_in_changes_between_members_as_percent_of_their_mean_size": 45.9}, "RPBE against r²SCAN+rVV10": {"on_each_member's_sign": {"agree": 2, "disagree": 0}, "on_each_pair's_order": {"agree": 1, "disagree": 0}, "mean_difference": -0.34, "mean_absolute_difference_as_percent_of_the_mean_size": 12.2, "mean_absolute_difference_in_changes_between_members_as_percent_of_their_mean_size": 37.8}}}, {"quantity": "the largest rise on the whole way from the reactants to the products, any desorption included, in eV", "methods_and_checks": ["Plane-wave PAW DFT on slabs in the DFT code, with no zero-point terms. A learned potential proposed the structures, r²SCAN+rVV10 converged them, and any other method is a single point on those. This sort of step missed our check against measurements. Against 6 measured barriers to the desorption of H₂ from Si, Ge and diamond, and of HCl and HBr from Ge, with zero-point terms added and the lowest of our mechanisms for each, r²SCAN+rVV10 was off by 0.33 eV on average (15% of their mean size), and too high in 4. On the same structures the error was 0.34 eV (15%) in HSE06-D3(BJ), 0.43 eV (19%) in rev-vdW-DF2, 0.49 eV (21%) in RPBE. Of 8 differences over 0.3 eV between those cases, r²SCAN+rVV10 had the right sign in 8, and was off by 0.63 eV (39%) on average. Most of the references rest on desorption peaks with an assumed prefactor, and are uncertain by about 15%. The largest misses, on diamond, are each for one mechanism. RPBE has no dispersion term, so can put a state that dispersion binds, as it does a large adsorbed molecule, far too high. The methods' agreement is therefore also counted without it."], "members": [{"member": "H", "r²SCAN+rVV10": 3.11, "HSE06-D3(BJ)": 3.1, "rev-vdW-DF2": 3.05, "RPBE": 2.82}, {"member": "none", "note": "Its own record lists a doubt. In one of its states a bare dimer is flat, and the methods disagree on what that costs.", "r²SCAN+rVV10": 2.87, "HSE06-D3(BJ)": 2.81, "rev-vdW-DF2": 2.58, "RPBE": 2.32}], "agreement": {"margin": 0.03, "all methods but RPBE": {"on_each_member's_sign": {"agree": 2, "disagree": 0}, "on_each_pair's_order": {"agree": 1, "disagree": 0}}, "all methods": {"on_each_member's_sign": {"agree": 2, "disagree": 0}, "on_each_pair's_order": {"agree": 1, "disagree": 0}}, "HSE06-D3(BJ) against r²SCAN+rVV10": {"on_each_member's_sign": {"agree": 2, "disagree": 0}, "on_each_pair's_order": {"agree": 1, "disagree": 0}, "mean_difference": -0.035, "mean_absolute_difference_as_percent_of_the_mean_size": 1.2, "mean_absolute_difference_in_changes_between_members_as_percent_of_their_mean_size": 20.8}, "rev-vdW-DF2 against r²SCAN+rVV10": {"on_each_member's_sign": {"agree": 2, "disagree": 0}, "on_each_pair's_order": {"agree": 1, "disagree": 0}, "mean_difference": -0.175, "mean_absolute_difference_as_percent_of_the_mean_size": 5.9, "mean_absolute_difference_in_changes_between_members_as_percent_of_their_mean_size": 95.8}, "RPBE against r²SCAN+rVV10": {"on_each_member's_sign": {"agree": 2, "disagree": 0}, "on_each_pair's_order": {"agree": 1, "disagree": 0}, "mean_difference": -0.42, "mean_absolute_difference_as_percent_of_the_mean_size": 14.0, "mean_absolute_difference_in_changes_between_members_as_percent_of_their_mean_size": 108.3}}}, {"quantity": "the reaction energy, in eV", "methods_and_checks": ["Plane-wave PAW DFT on slabs in the DFT code, with no zero-point terms. A learned potential proposed the structures, r²SCAN+rVV10 converged them, and any other method is a single point on those. This sort of step missed our check against measurements. Against 6 measured barriers to the desorption of H₂ from Si, Ge and diamond, and of HCl and HBr from Ge, with zero-point terms added and the lowest of our mechanisms for each, r²SCAN+rVV10 was off by 0.33 eV on average (15% of their mean size), and too high in 4. On the same structures the error was 0.34 eV (15%) in HSE06-D3(BJ), 0.43 eV (19%) in rev-vdW-DF2, 0.49 eV (21%) in RPBE. Of 8 differences over 0.3 eV between those cases, r²SCAN+rVV10 had the right sign in 8, and was off by 0.63 eV (39%) on average. Most of the references rest on desorption peaks with an assumed prefactor, and are uncertain by about 15%. The largest misses, on diamond, are each for one mechanism. RPBE has no dispersion term, so can put a state that dispersion binds, as it does a large adsorbed molecule, far too high. The methods' agreement is therefore also counted without it."], "members": [{"member": "H", "r²SCAN+rVV10": 3.11, "HSE06-D3(BJ)": 3.1, "rev-vdW-DF2": 3.05, "RPBE": 2.72}, {"member": "none", "note": "Its own record lists a doubt. In one of its states a bare dimer is flat, and the methods disagree on what that costs.", "r²SCAN+rVV10": 2.87, "HSE06-D3(BJ)": 2.81, "rev-vdW-DF2": 2.58, "RPBE": 2.32}], "agreement": {"margin": 0.03, "all methods but RPBE": {"on_each_member's_sign": {"agree": 2, "disagree": 0}, "on_each_pair's_order": {"agree": 1, "disagree": 0}}, "all methods": {"on_each_member's_sign": {"agree": 2, "disagree": 0}, "on_each_pair's_order": {"agree": 1, "disagree": 0}}, "HSE06-D3(BJ) against r²SCAN+rVV10": {"on_each_member's_sign": {"agree": 2, "disagree": 0}, "on_each_pair's_order": {"agree": 1, "disagree": 0}, "mean_difference": -0.035, "mean_absolute_difference_as_percent_of_the_mean_size": 1.2, "mean_absolute_difference_in_changes_between_members_as_percent_of_their_mean_size": 20.8}, "rev-vdW-DF2 against r²SCAN+rVV10": {"on_each_member's_sign": {"agree": 2, "disagree": 0}, "on_each_pair's_order": {"agree": 1, "disagree": 0}, "mean_difference": -0.175, "mean_absolute_difference_as_percent_of_the_mean_size": 5.9, "mean_absolute_difference_in_changes_between_members_as_percent_of_their_mean_size": 95.8}, "RPBE against r²SCAN+rVV10": {"on_each_member's_sign": {"agree": 2, "disagree": 0}, "on_each_pair's_order": {"agree": 1, "disagree": 0}, "mean_difference": -0.47, "mean_absolute_difference_as_percent_of_the_mean_size": 15.7, "mean_absolute_difference_in_changes_between_members_as_percent_of_their_mean_size": 66.7}}}]}